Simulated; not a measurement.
{"subject": "A step of wet etching: the B–O bond of B(OH)₂–OPO(OH)₂, attacked in water by H₃O⁺ (hydrolysis), with 3 further water molecules", "context": "The cluster is a free molecule that stands for one site of borophosphosilicate glass, with no lattice to hold it. The etchant is met in acid baths. Clusters and etchants are crossed systematically, so this needn't be a workable etch, and one step's rate isn't a film's etch rate.", "cluster_smiles": "O=P(O)(O)[O:2][B:1](O)O", "etchant_smiles": "[OH3+:3]", "numbered_atoms": "1 is the centre, 2 leaves it, and 3 or an atom like it attacks. Protons on N, O, S and halogens are free to move, so the names are of the starting forms.", "total_charge": 1, "method": {"search": "A learned potential (OrbMol-v2), with a correction for the solvent that we fitted to DFT, searched at random for the complexes, intermediates and saddles, with protons passing directly or by way of the other molecules. It kept only paths on which the named etchant breaks the named bond, though a water may bind the centre too, and which leave the cluster's other bonds whole. So an attack by another of the molecules, on another bond or on a capping group may be faster. Most of that search ran on a quicker network that we taught to copy the potential, which then refined the lowest. All structures are closed shells, so no path by way of radicals, or of the solid's own electrons and holes, was searched.", "structures_and_vibrations": "B3LYP-D4 in PySCF, in a C-PCM continuum of water with SMD's radii (but at least 2 Å for metals), then converged the lowest candidates, followed each saddle downhill to both its ends by relaxations in short steps, and gave the vibrations, by differences of its forces. Its basis is def2-SVP on H to F, and def2-TZVP on heavier atoms without the main groups' f functions, with diffuse functions on N, chalcogens and halogens. Every structure, vibration and energy here is from DFT or beyond. ", "energies": "Final energies are single points by PySCF, in the def2-TZVPD basis with density fitting, in SMD's continuum of water at 25 °C, with SMD18's radii for Br and I and at least 2 Å for each metal. Elements past Kr have def2's scalar-relativistic core potentials, and there is no other relativity, no spin–orbit coupling and no counterpoise correction. The second continuum is C-PCM, with 1.2 times the van der Waals radii (1.32 Å for H, and at least 2.4 Å for metals) and no surface tensions. The values in a vacuum are on the same structures. There most ions with two or more negative charges don't bind their last electrons, which only the basis holds in. CCSD(T) is a composite estimate of its basis limit in a vacuum, with ωB97M-V's solvation energy added: Hartree–Fock in quadruple zeta, MP2's correlation extrapolated from triple and quadruple zeta (both by PySCF), and Psi4's DLPNO-CCSD(T) less its local MP2 in triple zeta, with its normal cut-offs, but for a tight one on pairs and looser ones on triples. The bases are jun-cc-pV(n+d)Z for H, B to F and Al to Cl, cc-pwCVnZ for the d block, and aug-cc-pwCVnZ less its highest diffuse shell for the heavier p block, with core potentials from Cu on. The d block's outer cores and the heavier p block's d shells are correlated, and other cores are frozen. On 14 small reactions of ours, the local approximation was 0.014 eV (0.6% of their mean size) from canonical CCSD(T) on average, and at most 0.04 eV (3%), and bound every complex a little too weakly.", "charges_and_bond_orders": "Charges, Wiberg's bond orders (both in intrinsic atomic orbitals) and frontier levels are ωB97M-V's in SMD. Atoms are numbered by their lines in that point's own structure, and angles are in degrees.", "free_energies": "A free energy adds to each method's energy the zero-point and thermal terms of a rigid rotor and harmonic oscillator, with Grimme's free-rotor entropy for soft modes, at 1 mol/L. Each state is the lowest arrangement that was found for it, with no symmetry number or entropy of conformers, so values are for one bond. Changes of conformer and of hydrogen bonds, the moves of protons away from an intermediate's centre or within the reactants' and products' complexes, and a metal's uptake of water are all taken to be fast.", "barriers_and_rates": "The barrier is the largest rise in free energy along the path, from the separate reactants, their complex, or any intermediate that is reached before that rise's top. B3LYP-D4, with estimated thermal terms, judges which minima off the path are so reached. But where such a minimum seemed deep enough to raise the barrier, and its way in lay within about 30 kJ/mol of that top, ωB97M-V at 25 °C settles it for all methods. Every method's barrier is along the path that is lowest by ωB97M-V, which needn't be its own lowest. Rates are Eyring's, with no tunnelling or recrossing. The continuum is that of pure water at 25 °C at every temperature, which is a rough stand-in for a hot or concentrated bath, and its own entropy is counted in the energy. Bringing molecules together costs a gas's entropy here, so a barrier from the separate reactants probably grows too fast with temperature, by roughly 15 kJ/mol in 100 K, and these rates give no reliable activation energy."}, "known_errors": "These calculations missed their check against measurements, in every method. On 31 measured rates of molecules in water, ωB97M-V's barriers are 13 kJ/mol (17%) off on average, which is over a hundredfold in rate. It orders 49 of 53 clearly different pairs of molecules' rates rightly, but its differences are about as far off as the measured ones are large. Against 19 etch rates of Si, Ge and their compounds, each taken as one site's barrier, it's 27 kJ/mol (30%) off, and orders only 16 of 21 clear pairs rightly, so it doesn't predict selectivities. Its 22 activation energies are 30 kJ/mol (51%) too low on average. No molecule tested an oxidation, fluoride's attack on Si, or any bond of Si or Ge but Si–O, and nothing tested HfO₂, ZrO₂, a low-k film or any III–V compound but AlN. For four reactions of fluoroborates, ωB97M-V's barriers are 16 kJ/mol (17%) off on average. H₃O⁺ has to stay beside the bond, and one of its own few waters attacks, so its barrier is probably higher than in a bath. Water's own path also runs in such a bath, so a barrier above water's doesn't mean that this etchant slows the step. In our own tests, three new searches in place of the one, with an earlier and less thorough way of following them up, moved 102 barriers by 4 kJ/mol (6%) on average, 13 of them by over 10, and by at most 26. Converging and vibrating the structures again in a triple-zeta basis on every atom moved 21 smaller cases' barriers by 1.2 kJ/mol (1.4%) on average, and by at most 4. The forces leave out the grid's response. Adding it, on a finer grid, moved 34 structures' free energies by 0.3 kJ/mol on average (0.4% of a typical barrier), and by at most 3.", "separate_reactants": {"about": "The zero of every level is the cluster alone at 1 mol/L, and the etchant together with its waters at 1 mol/L, each in the continuum.", "cluster": {"centre": "B6", "centre's_charge": 1.01, "centre's_neighbours": [{"atoms": "B6–O5", "group": "O(P), which leaves", "length_ang": 1.401, "bond_order": 0.86, "charge": -0.83, "hydrogen_bonds_accepted": 0}, {"atoms": "B6–O7", "group": "OH", "length_ang": 1.354, "bond_order": 1.05, "charge": -0.73, "hydrogen_bonds_accepted": 0, "angle_from_the_leaving_atom": 119}, {"atoms": "B6–O8", "group": "OH", "length_ang": 1.359, "bond_order": 1.02, "charge": -0.74, "hydrogen_bonds_accepted": 0, "angle_from_the_leaving_atom": 118}], "highest_filled_eV": -11.485, "lowest_empty_eV": 0.544}, "etchant_with_its_waters": {"molecules": "H₃O⁺ + 3 H₂O", "highest_filled_eV": -12.24, "imaginary_modes_counted_as_real_per_cm": ["30i"]}}, "mechanism": "associative: the centre takes a new group, and the bond breaks afterwards", "lowest_path_found": [{"point": "the reactants' complex", "molecules": "BH₄PO₆ + H₃O⁺ + 3 H₂O", "free_energy_at_25_C_kJ_per_mol": {"PBE0-D3(BJ)": 3.0}, "energy_without_thermal_terms_by_ωB97M-V_kJ_per_mol": -57.7, "centre": "B6", "centre's_charge": 0.99, "centre's_neighbours": [{"atoms": "B6–O5", "group": "O(P), which leaves", "length_ang": 1.398, "bond_order": 0.87, "charge": -0.83, "hydrogen_bonds_accepted": 0}, {"atoms": "B6–O7", "group": "OH", "length_ang": 1.369, "bond_order": 1.0, "charge": -0.71, "hydrogen_bonds_accepted": 1, "angle_from_the_leaving_atom": 113}, {"atoms": "B6–O8", "group": "OH", "length_ang": 1.348, "bond_order": 1.08, "charge": -0.74, "hydrogen_bonds_accepted": 0, "angle_from_the_leaving_atom": 125}]}, {"point": "saddle 1", "what": "Between the two ends of its descents, B6–O10 forms.", "unstable_mode_per_cm": "183i", "that_mode_mostly_changes": ["B6–O10"], "free_energy_at_25_C_kJ_per_mol": {"ωB97M-V": 41.5, "PBE0-D3(BJ)": 38.4, "r²SCAN-D4": 35.6, "LC-ωPBE-D3(BJ)": 45.2, "ωB97M-V in C-PCM": 47.3}, "energy_without_thermal_terms_by_ωB97M-V_kJ_per_mol": -32.6, "centre": "B6", "centre's_charge": 0.96, "centre's_neighbours": [{"atoms": "B6–O5", "group": "O(P), which leaves", "length_ang": 1.411, "bond_order": 0.84, "charge": -0.83, "hydrogen_bonds_accepted": 0}, {"atoms": "B6–O7", "group": "OH", "length_ang": 1.371, "bond_order": 1.0, "charge": -0.74, "hydrogen_bonds_accepted": 0, "angle_from_the_leaving_atom": 118}, {"atoms": "B6–O8", "group": "OH", "length_ang": 1.391, "bond_order": 0.92, "charge": -0.7, "hydrogen_bonds_accepted": 1, "angle_from_the_leaving_atom": 118}, {"atoms": "B6–O10", "group": "OH₂", "length_ang": 2.123, "bond_order": 0.22, "charge": -0.71, "hydrogen_bonds_accepted": 0, "angle_from_the_leaving_atom": 95}]}, {"point": "intermediate 1", "what": "an adduct", "molecules": "BH₆PO₇ + H₃O⁺ + 2 H₂O", "free_energy_at_25_C_kJ_per_mol": {"ωB97M-V": 30.8, "PBE0-D3(BJ)": 25.2, "r²SCAN-D4": 24.6, "LC-ωPBE-D3(BJ)": 28.2, "ωB97M-V in C-PCM": 44.3}, "energy_without_thermal_terms_by_ωB97M-V_kJ_per_mol": -49.2, "centre": "B6", "centre's_charge": 0.93, "centre's_neighbours": [{"atoms": "B6–O5", "group": "O(P), which leaves", "length_ang": 1.491, "bond_order": 0.72, "charge": -0.85, "hydrogen_bonds_accepted": 0}, {"atoms": "B6–O7", "group": "OH", "length_ang": 1.442, "bond_order": 0.82, "charge": -0.72, "hydrogen_bonds_accepted": 1, "angle_from_the_leaving_atom": 110}, {"atoms": "B6–O8", "group": "OH", "length_ang": 1.414, "bond_order": 0.9, "charge": -0.79, "hydrogen_bonds_accepted": 0, "angle_from_the_leaving_atom": 111}, {"atoms": "B6–O12", "group": "OH₂", "length_ang": 1.575, "bond_order": 0.57, "charge": -0.61, "hydrogen_bonds_accepted": 0, "angle_from_the_leaving_atom": 107}]}, {"point": "saddle 2", "what": "Between the two ends of its descents, H18 moves from O8 to O9.", "unstable_mode_per_cm": "522i", "that_mode_mostly_changes": ["O8–H18", "O9–H18"], "free_energy_at_25_C_kJ_per_mol": {"ωB97M-V": 34.9, "PBE0-D3(BJ)": 25.9, "r²SCAN-D4": 22.4, "LC-ωPBE-D3(BJ)": 29.9, "ωB97M-V in C-PCM": 47.2}, "energy_without_thermal_terms_by_ωB97M-V_kJ_per_mol": -37.1, "note": "By ωB97M-V, with the thermal terms, it lies under a neighbouring minimum, and so is no barrier from that side.", "centre": "B6", "centre's_charge": 0.92, "centre's_neighbours": [{"atoms": "B6–O5", "group": "O(P), which leaves", "length_ang": 1.524, "bond_order": 0.67, "charge": -0.86, "hydrogen_bonds_accepted": 0}, {"atoms": "B6–O7", "group": "OH", "length_ang": 1.465, "bond_order": 0.77, "charge": -0.73, "hydrogen_bonds_accepted": 1, "angle_from_the_leaving_atom": 105}, {"atoms": "B6–O8", "group": "OH", "length_ang": 1.497, "bond_order": 0.69, "charge": -0.66, "hydrogen_bonds_accepted": 1, "angle_from_the_leaving_atom": 111}, {"atoms": "B6–O10", "group": "OH", "length_ang": 1.424, "bond_order": 0.89, "charge": -0.8, "hydrogen_bonds_accepted": 0, "angle_from_the_leaving_atom": 110}], "other_changing_bonds": [{"atoms": "O8–H18", "length_ang": 1.218, "bond_order": 0.4}, {"atoms": "O9–H18", "length_ang": 1.199, "bond_order": 0.42}]}, {"point": "intermediate 2", "what": "an adduct", "molecules": "BH₅PO₇⁻ + 2 H₃O⁺ + H₂O", "free_energy_at_25_C_kJ_per_mol": {"ωB97M-V": 39.3, "PBE0-D3(BJ)": 31.1, "r²SCAN-D4": 28.0, "LC-ωPBE-D3(BJ)": 35.3, "ωB97M-V in C-PCM": 53.9}, "energy_without_thermal_terms_by_ωB97M-V_kJ_per_mol": -37.5, "centre": "B6", "centre's_charge": 0.92, "centre's_neighbours": [{"atoms": "B6–O5", "group": "O(P), which leaves", "length_ang": 1.542, "bond_order": 0.64, "charge": -0.87, "hydrogen_bonds_accepted": 0}, {"atoms": "B6–O7", "group": "OH", "length_ang": 1.427, "bond_order": 0.88, "charge": -0.8, "hydrogen_bonds_accepted": 0, "angle_from_the_leaving_atom": 109}, {"atoms": "B6–O8", "group": "OH", "length_ang": 1.478, "bond_order": 0.74, "charge": -0.72, "hydrogen_bonds_accepted": 1, "angle_from_the_leaving_atom": 104}, {"atoms": "B6–O10", "group": "OH", "length_ang": 1.469, "bond_order": 0.76, "charge": -0.72, "hydrogen_bonds_accepted": 1, "angle_from_the_leaving_atom": 111}]}, {"point": "saddle 3", "what": "Between the two ends of its descents, B6–O5 breaks.", "unstable_mode_per_cm": "196i", "that_mode_mostly_changes": ["O5–B6"], "free_energy_at_25_C_kJ_per_mol": {"ωB97M-V": 44.6, "PBE0-D3(BJ)": 39.7, "r²SCAN-D4": 37.2, "LC-ωPBE-D3(BJ)": 45.8, "ωB97M-V in C-PCM": 52.5}, "energy_without_thermal_terms_by_ωB97M-V_kJ_per_mol": -30.4, "centre": "B6", "centre's_charge": 0.93, "centre's_neighbours": [{"atoms": "B6–O5", "group": "O(P), which leaves", "length_ang": 1.877, "bond_order": 0.36, "charge": -0.94, "hydrogen_bonds_accepted": 0}, {"atoms": "B6–O7", "group": "OH", "length_ang": 1.409, "bond_order": 0.88, "charge": -0.73, "hydrogen_bonds_accepted": 1, "angle_from_the_leaving_atom": 103}, {"atoms": "B6–O8", "group": "OH", "length_ang": 1.424, "bond_order": 0.84, "charge": -0.71, "hydrogen_bonds_accepted": 1, "angle_from_the_leaving_atom": 102}, {"atoms": "B6–O10", "group": "OH", "length_ang": 1.396, "bond_order": 0.94, "charge": -0.77, "hydrogen_bonds_accepted": 0, "angle_from_the_leaving_atom": 100}]}, {"point": "the products' complex", "molecules": "H₃PO₄ + BH₃O₃ + H₃O⁺ + 2 H₂O", "free_energy_at_25_C_kJ_per_mol": {"ωB97M-V in C-PCM": 8.0}, "energy_without_thermal_terms_by_ωB97M-V_kJ_per_mol": -67.2, "centre": "B6", "centre's_charge": 1.01, "centre's_neighbours": [{"atoms": "B6–O5", "group": "O(P), which leaves", "length_ang": 3.619, "bond_order": 0, "charge": -1.0, "hydrogen_bonds_accepted": 2}, {"atoms": "B6–O7", "group": "OH", "length_ang": 1.366, "bond_order": 1.0, "charge": -0.73, "hydrogen_bonds_accepted": 1}, {"atoms": "B6–O8", "group": "OH", "length_ang": 1.383, "bond_order": 0.94, "charge": -0.71, "hydrogen_bonds_accepted": 1}, {"atoms": "B6–O11", "group": "OH", "length_ang": 1.365, "bond_order": 1.02, "charge": -0.74, "hydrogen_bonds_accepted": 0}]}], "barrier": {"range_over_the_methods_kJ_per_mol": 16.7, "that_range_as_percent_of_ωB97M-V's_barrier": 37, "by_ωB97M-V_it_runs": "from the separate reactants to saddle 3", "its_parts_by_ωB97M-V_kJ_per_mol": {"energy_in_a_vacuum": -50.5, "the_continuum": 20.1, "zero_point_energy": 11.7, "thermal_enthalpy": -7.9, "minus_T_times_entropy": 71.3}, "the_same_rise_by_the_structures'_B3LYP-D4_kJ_per_mol": 37.7}, "rates": [{"celsius": 25, "barrier_by_ωB97M-V_kJ_per_mol": 44.6, "log10_of_the_rate_per_second_with_1_mol_per_L_of_etchant": {"ωB97M-V": 5.0, "PBE0-D3(BJ)": 5.8, "r²SCAN-D4": 6.3, "LC-ωPBE-D3(BJ)": 4.8, "ωB97M-V in C-PCM": 3.4}, "log10_of_the_dilute_rate_constant_from_the_separate_reactants_by_ωB97M-V_L_per_mol_s": 5.0}, {"celsius": 80, "barrier_by_ωB97M-V_kJ_per_mol": 57.0, "log10_of_the_rate_per_second_with_1_mol_per_L_of_etchant": {"PBE0-D3(BJ)": 5.2, "r²SCAN-D4": 5.5, "LC-ωPBE-D3(BJ)": 4.3, "ωB97M-V in C-PCM": 3.1}}, {"celsius": 160, "barrier_by_ωB97M-V_kJ_per_mol": 74.9, "log10_of_the_rate_per_second_with_1_mol_per_L_of_etchant": {"ωB97M-V": 3.9, "r²SCAN-D4": 4.8, "LC-ωPBE-D3(BJ)": 3.8, "ωB97M-V in C-PCM": 2.9}}], "another_path": {"mechanism": "associative: the centre takes a new group, and the bond breaks afterwards", "points": ["the reactants' complex", "saddle 1", "intermediate 1", {"point": "saddle 4", "what": "Between the two ends of its descents, B6–O5 breaks and H21 moves from O10 to O12.", "unstable_mode_per_cm": "208i", "that_mode_mostly_changes": ["O5–B6"], "free_energy_at_25_C_kJ_per_mol": {"ωB97M-V": 46.1, "PBE0-D3(BJ)": 42.1, "r²SCAN-D4": 38.3, "LC-ωPBE-D3(BJ)": 48.0, "ωB97M-V in C-PCM": 52.3}, "energy_without_thermal_terms_by_ωB97M-V_kJ_per_mol": -24.9, "centre": "B6", "centre's_charge": 0.95, "centre's_neighbours": [{"atoms": "B6–O5", "group": "O(P), which leaves", "length_ang": 1.992, "bond_order": 0.3, "charge": -0.96, "hydrogen_bonds_accepted": 0}, {"atoms": "B6–O7", "group": "OH", "length_ang": 1.374, "bond_order": 0.99, "charge": -0.75, "hydrogen_bonds_accepted": 0, "angle_from_the_leaving_atom": 99}, {"atoms": "B6–O8", "group": "OH", "length_ang": 1.386, "bond_order": 0.94, "charge": -0.73, "hydrogen_bonds_accepted": 1, "angle_from_the_leaving_atom": 101}, {"atoms": "B6–O10", "group": "OH₂", "length_ang": 1.443, "bond_order": 0.76, "charge": -0.59, "hydrogen_bonds_accepted": 0, "angle_from_the_leaving_atom": 100}], "other_changing_bonds": [{"atoms": "O10–H21", "length_ang": 1.077, "bond_order": 0.55}, {"atoms": "O12–H21", "length_ang": 1.396, "bond_order": 0.27}]}, "the products' complex"], "barrier_at_25_C_kJ_per_mol": {"ωB97M-V": 46.1, "PBE0-D3(BJ)": 42.1, "r²SCAN-D4": 38.3, "LC-ωPBE-D3(BJ)": 48.0, "ωB97M-V in C-PCM": 52.3}}, "net_reaction": {"about": "That bond's reaction with the neutral reagent, between separate molecules in the continuum with no explicit water, each at 1 mol/L but for water, which is pure. Against eight measured equilibria, ωB97M-V's net reactions are 28 kJ/mol (109%) too favourable for the four in which HF replaces a borate's OH, and 6 (47%) off on average for the rest.", "smiles": "O + O=P(O)(O)OB(O)O >> O=P(O)(O)O + OB(O)O", "free_energy_at_25_C_kJ_per_mol": {"ωB97M-V": -17.3, "PBE0-D3(BJ)": -18.7, "r²SCAN-D4": -18.6, "LC-ωPBE-D3(BJ)": -18.0, "CCSD(T)": -16.2, "ωB97M-V in C-PCM": -17.5}, "energy_without_thermal_terms_by_ωB97M-V_kJ_per_mol": -2.6}, "other_saddles_or_held_points": {"about": "These are the structures' own B3LYP-D4 energies, with no thermal terms, above the reactants' complex. None is on the paths above.", "list": [{"between": ["intermediate 1", "an adduct"], "is_a_saddle": true, "changing_bonds_ang": ["O–H 1.22", "O–H 1.20"]}, {"between": ["the products' complex", "an adduct"], "is_a_saddle": true, "energy_kJ_per_mol": 50.4, "changing_bonds_ang": ["O–B 1.98", "O–H 1.50", "O–H 1.04", "O–H 1.44", "O–H 1.06"]}]}, "starts_in_the_search": 10058, "series": ["B(OH)₂ bound to a bridge, in which what changes is the group that leaves", "B(OH)₂–OPO(OH)₂ with each etchant"], "structures_ang": {"the separate cluster": ["O 0.282 2.328 1.498", "P 0.463 0.991 0.920", "O 1.900 0.675 0.337", "O 0.117 -0.129 1.980", "O -0.437 0.741 -0.352", "B -0.786 -0.446 -1.008", "O -1.517 -0.388 -2.146", "O -0.376 -1.618 -0.454", "H 2.638 0.786 0.964", "H 0.111 -1.039 1.623", "H -1.740 0.513 -2.430", "H -0.654 -2.414 -0.933"], "the reactants' complex": ["O -2.640 0.340 0.950", "P -1.487 0.311 -0.095", "O -1.726 1.329 -1.158", "O -1.378 -1.161 -0.583", "O -0.130 0.657 0.629", "B 0.842 0.000 1.390", "O 2.124 0.309 1.023", "O 0.574 -0.846 2.405", "O 2.111 0.607 -1.740", "O 0.267 2.240 -2.379", "O -2.097 -1.152 3.018", "O 0.563 -1.658 -2.147", "H -0.584 1.895 -1.873", "H -0.589 -1.381 -1.220", "H 2.810 -0.130 1.551", "H -0.375 -0.978 2.635", "H 2.973 0.735 -2.167", "H 2.277 0.571 -0.769", "H -2.448 -2.058 2.997", "H 0.468 3.140 -2.065", "H -2.358 -0.788 3.880", "H -2.511 -0.250 1.763", "H 1.058 1.623 -2.117", "H 1.056 -2.446 -1.868", "H 1.197 -0.907 -2.060"], "saddle 1": ["O 1.857 1.164 0.338", "P 1.301 0.781 -1.074", "O 2.461 1.087 -2.099", "O 0.079 1.505 -1.486", "O 1.182 -0.780 -1.112", "B 0.753 -1.849 -0.298", "O 1.202 -3.111 -0.591", "O 0.385 -1.566 1.013", "O -1.359 0.260 1.627", "O -1.159 -1.998 -1.208", "O -2.268 0.515 -0.723", "O 0.173 2.367 1.977", "H 3.306 0.626 -1.947", "H -1.494 0.994 -1.121", "H 1.541 -3.200 -1.494", "H 0.271 -2.363 1.554", "H -0.837 1.098 1.830", "H -0.672 -0.463 1.434", "H -1.838 0.415 0.725", "H -1.693 -1.183 -1.079", "H -0.184 3.213 1.655", "H -1.671 -2.706 -0.786", "H -3.076 0.994 -0.965", "H 0.501 2.541 2.876", "H 1.236 1.658 0.956"], "intermediate 1": ["O -1.042 -1.039 2.157", "P -0.113 0.104 1.934", "O 0.499 0.495 3.340", "O -0.889 1.352 1.379", "O 1.097 -0.165 1.014", "B 1.412 -0.616 -0.371", "O 1.062 -2.006 -0.526", "O 2.763 -0.352 -0.696", "O 0.403 2.729 -0.486", "O -2.073 -0.517 -1.527", "O -1.355 -2.480 0.074", "O 0.495 0.215 -1.347", "H 1.088 1.270 3.344", "H -0.397 1.952 0.746", "H 1.434 -2.397 -1.331", "H 3.019 0.566 -0.529", "H 1.245 3.150 -0.246", "H -1.808 -1.842 -0.557", "H -0.098 3.399 -0.981", "H -2.687 0.132 -1.143", "H -2.399 -0.689 -2.426", "H -1.331 -1.972 0.969", "H -0.365 -2.426 -0.224", "H -0.467 -0.061 -1.409", "H 0.508 1.197 -1.158"], "saddle 2": ["O 0.439 1.761 -0.465", "P 1.583 0.984 -1.031", "O 2.831 1.274 -0.100", "O 1.972 1.398 -2.506", "O 1.385 -0.528 -1.176", "B 0.673 -1.636 -0.411", "O -0.716 -1.590 -0.875", "O 0.702 -1.363 1.061", "O -0.208 0.677 1.978", "O 1.344 -2.874 -0.624", "O -2.902 0.669 1.611", "O -1.892 0.612 -0.831", "H 3.655 0.813 -0.341", "H 2.140 2.348 -2.636", "H -1.232 -2.342 -0.547", "H 1.567 -1.538 1.465", "H 0.016 1.303 1.246", "H 0.214 -0.360 1.549", "H -1.200 0.642 1.989", "H 1.392 -3.098 -1.564", "H -1.469 -0.356 -0.862", "H -3.430 -0.107 1.865", "H -3.412 1.442 1.904", "H -1.075 1.197 -0.743", "H -2.378 0.674 0.047"], "intermediate 2": ["O 0.582 1.740 0.296", "P 1.212 1.407 -1.021", "O 2.683 1.981 -1.003", "O 0.448 2.063 -2.244", "O 1.294 -0.075 -1.386", "B 0.365 -1.297 -1.237", "O 0.601 -2.192 -2.322", "O 0.715 -1.844 0.091", "O 0.724 -0.290 2.008", "O -1.048 -0.893 -1.239", "O -1.825 -0.329 2.802", "O -1.901 0.776 0.393", "H 3.204 1.847 -1.815", "H 0.280 3.020 -2.166", "H 1.529 -2.458 -2.376", "H 0.256 -2.679 0.266", "H 0.747 0.579 1.507", "H 0.715 -1.021 1.210", "H -0.180 -0.331 2.436", "H -1.378 -0.713 -2.132", "H -1.607 0.015 -0.294", "H -2.232 -1.203 2.928", "H -2.116 0.211 3.556", "H -1.070 1.333 0.443", "H -1.998 0.353 1.299"], "saddle 3": ["O 2.493 1.551 -1.670", "P 1.328 0.869 -0.854", "O 0.021 1.627 -1.251", "O 1.711 1.260 0.605", "O 1.271 -0.602 -1.103", "B 0.411 -2.103 -0.374", "O -0.786 -2.163 -1.113", "O 0.178 -1.700 0.972", "O -1.591 0.032 1.524", "O 1.355 -3.093 -0.653", "O -2.106 0.154 -1.007", "O -0.215 2.192 2.128", "H -0.843 1.097 -1.214", "H 0.990 1.656 1.188", "H -0.663 -2.580 -1.978", "H 0.973 -1.691 1.526", "H -1.129 0.884 1.802", "H -0.852 -0.676 1.365", "H -1.970 0.186 0.598", "H 2.144 -3.046 -0.094", "H -0.598 3.037 1.838", "H -1.752 -0.760 -1.187", "H -2.930 0.268 -1.506", "H 0.011 2.310 3.066", "H 2.549 1.292 -2.608"], "the products' complex": ["O 0.769 2.633 0.566", "P -0.524 1.800 0.823", "O -0.164 0.849 2.011", "O -1.606 2.837 1.311", "O -1.042 1.100 -0.391", "B 2.193 0.290 -1.794", "O 0.897 -0.099 -1.983", "O 2.482 1.334 -0.935", "O -0.253 -2.570 -1.460", "O -2.026 -1.281 -0.187", "O 3.222 -0.334 -2.439", "O -1.703 -1.269 2.434", "H -0.781 0.077 2.201", "H -1.423 3.286 2.156", "H 0.226 0.398 -1.460", "H 3.424 1.551 -0.863", "H 0.313 -1.807 -1.720", "H 0.308 -3.134 -0.904", "H -1.320 -1.880 -0.663", "H -1.705 -0.324 -0.315", "H -1.959 -1.431 0.804", "H 1.467 2.162 0.009", "H 2.933 -1.050 -3.027", "H -1.223 -2.002 2.857", "H -2.504 -1.135 2.969"], "saddle 4": ["O 1.098 1.431 1.783", "P 1.505 1.055 0.332", "O 2.999 1.574 0.327", "O 0.685 1.988 -0.630", "O 1.383 -0.387 -0.027", "B -0.068 -1.717 -0.328", "O 0.557 -2.522 -1.250", "O -0.368 -2.089 0.973", "O -0.853 0.002 2.656", "O -1.067 -0.853 -0.910", "O -0.203 0.726 -2.800", "O -2.410 0.640 0.533", "H 3.445 1.551 -0.539", "H 0.387 1.572 -1.491", "H 1.169 -3.164 -0.862", "H 0.177 -2.818 1.305", "H -0.984 -0.157 3.603", "H -0.684 -0.872 2.225", "H 0.328 0.893 2.187", "H -0.776 -0.337 -1.725", "H -1.644 -0.202 -0.275", "H -0.866 1.175 -3.352", "H 0.468 0.382 -3.413", "H -1.993 0.568 1.426", "H -2.282 1.562 0.255"]}, "run_times": ["search by a learned potential (OrbMol-v2) plus a model of solvation (25 atoms): 708 s on 32 vCPUs (AMD EPYC).", "convergence of saddles, with the descents to their ends, by B3LYP-D4 in C-PCM water, in PySCF, 6 runs (25 atoms): 419 to 571 s each on 8 vCPUs (AMD EPYC).", "relaxation of the lowest candidates by B3LYP-D4 in C-PCM water, in PySCF, 5 runs (25 atoms): 44 to 380 s each on 8 vCPUs (AMD EPYC).", "vibrations by B3LYP-D4 in C-PCM water, in PySCF, 8 runs (25 atoms): 628 to 887 s each on 16 vCPUs (AMD EPYC).", "def2-TZVPD single points in PySCF, in four functionals in SMD water, and in ωB97M-V also in C-PCM and a vacuum, 14 runs (3 to 25 atoms): 18 to 1,034 s each on 4 vCPUs (AMD EPYC, Intel Xeon).", "search by a learned potential (OrbMol-v2) plus a model of solvation, 2 runs (12 to 13 atoms): 113 to 310 s each on 16 vCPUs (AMD EPYC).", "relaxation of the lowest candidates by B3LYP-D4 in C-PCM water, in PySCF, 5 runs (3 to 13 atoms): 17 to 162 s each on 4 vCPUs (AMD EPYC).", "vibrations by B3LYP-D4 in C-PCM water, in PySCF, 5 runs (3 to 13 atoms): 7 to 234 s each on 4 vCPUs (AMD EPYC, Intel Xeon).", "search by a learned potential (OrbMol-v2) plus a model of solvation, 3 runs (3 to 8 atoms): 10 to 184 s each on 4 vCPUs (AMD EPYC)."]}